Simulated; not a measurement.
{"formula": "Cr3TeO8", "space_group": "P6_3mc", "property": "orbital make-up of the electronic states", "method": {"name": "r²SCAN+U (U = 1 eV on Cr), with Löwdin's projections of the states", "program": "our DFT code", "known_error": "In our tests on eleven compounds of Cr to Ni, VASP's U, which acts on other orbitals than our DFT code's, gave the d states 1 to 9 points more of the valence edge, in one made the lowest empty state another band's, and moved the d states' centre up by up to 0.4 eV and the anion's p down by up to 0.6 in the five where those were compared, while another choice of orbitals often changes a share by 10 to 60% of itself."}, "notes": ["Our DFT code projects the states on free atoms' orbitals, made orthogonal by Löwdin's method, and our own script averages over energy, so counts and shares are approximate.", "A shell's centre is the mean energy of the middle 80% of its filled states, over all its element's atoms, and its marks are the means around their 10% and 90% points. Its count includes its share of the bonds, so a formally empty shell has one too.", "What a shell has below the lowest energy that is counted, as in the 2s bands of N, O and F, is left out, so its count can be short.", "Energies are from the valence-band top, and states are counted down to −12 eV, or −17 for Te 5s. A shell may have gaps between its marks, so its centre is a mean and needn't be a level. Weight in a distant band can pull a mark far out, and the centre too.", "The U lowers the filled states of the shell that it acts on and raises the empty ones, so these figures depend on its size.", "The shares of the highest filled and the lowest empty state are means over any states that are degenerate with them. Those within 0.3 eV can differ, since a flatter band nearby can outweigh that state.", "The rest of the states lies in shells that aren't named, such as most elements' outer s, or in no orbital, as between the atoms. Most metals' empty p shells aren't projected on, so their neighbours' counts and shares take in part of that weight.", "These states are calculated without spin–orbit coupling, which would split Te 5p.", "The remaining notes are on the crystal's structure and ground state.", "In our tests on oxides, the gap in r²SCAN with a U missed measured ones by 0.5 eV on average, and was about as often too wide as too narrow.", "r²SCAN+U can choose the wrong magnetic order, or give one to a crystal that really has none."], "caution": "The crystal's structure or ground state is in some doubt; see the notes after the results.", "values": {"filled_shells": {"Cr 3d": {"electrons_per_atom": 4.0, "centre_eV": -2.59, "lower_mark_eV": -5.6, "upper_mark_eV": -0.4}, "Te 5s": {"electrons_per_atom": 0.7, "centre_eV": -10.57, "lower_mark_eV": -10.8, "upper_mark_eV": -6.8}, "Te 5p": {"electrons_per_atom": 1.3, "centre_eV": -6.55, "lower_mark_eV": -7.2, "upper_mark_eV": -3.8}, "O 2p": {"electrons_per_atom": 4.9, "centre_eV": -3.64, "lower_mark_eV": -6.4, "upper_mark_eV": -1.5}}, "shares_within_0.3_eV_of_the_valence_band_top_percent": {"Cr 3d": 56, "O 2p": 40, "the rest": 4}, "shares_within_0.3_eV_of_the_conduction_band_bottom_percent": {"Cr 3d": 49, "O 2p": 47, "the rest": 5}, "shares_of_the_highest_filled_state_percent": {"Cr 3d": 53, "O 2p": 43, "the rest": 4}, "shares_of_the_lowest_empty_state_percent": {"Cr 3d": 50, "O 2p": 44, "the rest": 6}, "other_spins_edge_below_the_valence_band_top_eV": 1.47, "other_spins_edge_above_the_conduction_band_bottom_eV": 1.96, "top_and_bottom_have_opposite_spins": false}, "structure": {"cell": {"a": 5.877, "c": 9.05}, "sites": [["Cr", "6c", 0.1706, 0.8294, 0], ["Te", "2b", "1/3", "2/3", 0.2774], ["O", "2a", 0, 0, 0.0806], ["O", "2b", "1/3", "2/3", 0.8953], ["O", "6c", 0.1721, 0.8279, 0.3845], ["O", "6c", 0.4782, 0.5218, 0.131]], "relaxed_in": "r²SCAN+U (U = 1 eV on Cr)", "starting_structure": "a calculated one from the Alexandria database"}, "ground_state": {"method": "r²SCAN+U", "program": "our DFT code", "energy_above_hull_meV_per_atom": 111, "magnetic_order": "ferromagnetic", "kind_of_order_is_decided_in_this_method": false}, "notes_on_the_results": {"notes": ["The remaining notes are on the crystal's structure and ground state.", "The magnetic order is undecided, since the lowest states are too close to rank with confidence."]}, "run_times": {"this_property": ["Our DFT code, r²SCAN+U single point with density of states (24 atoms, 144 k-points, 726-point k-mesh for the density of states, spin-polarised): 90 s on 16 vCPUs (AMD EPYC)."]}}